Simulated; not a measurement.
{"formula": "Ca2Fe2O5", "space_group": "Pnma", "property": "Raman spectrum", "method": {"name": "harmonic modes at Γ, from force constants by displacements in r²SCAN+U", "program": "The DFT code, with our own scripts for the modes and their symmetries", "known_error": "In our tests on 11 magnets with a gap, ten of them with a U, half of 62 measured Raman lines were met within 1.2%, and nine in ten within 3.8%."}, "notes": ["Only a few kinds of bond are examined in naming a mode's motion, so it may also stretch others.", "The lines' areas aren't calculated.", "Scattering by magnons is left out.", "The remaining notes are on the crystal's structure and ground state.", "In our tests on oxides, the gap in r²SCAN with a U missed measured ones by 0.5 eV on average, and was about as often too wide as too narrow.", "r²SCAN+U can choose the wrong magnetic order, or give one to a crystal that really has none."], "values": {"lines_allowed_by_symmetry": 48, "strongest_line_cm-1": null, "strongest_line_percent_of_area": null, "strongest_line_efficiency_1e-9_per_cm_per_sr": null, "total_efficiency_1e-9_per_cm_per_sr": null, "lines": [{"frequency_cm-1": 97, "symmetry": "Ag", "kinetic_energy_and_motion": "Ca 57%, O 30%"}, {"frequency_cm-1": 101, "symmetry": "B2g", "kinetic_energy_and_motion": "Fe 46%, Ca 30%, O 23%"}, {"frequency_cm-1": 106, "symmetry": "B1g", "kinetic_energy_and_motion": "Ca 58%, O 42%"}, {"frequency_cm-1": 111, "symmetry": "Ag", "kinetic_energy_and_motion": "Fe 53%, O 41%"}, {"frequency_cm-1": 153, "symmetry": "B1g", "kinetic_energy_and_motion": "Fe 41%, O 34%, Ca 25%"}, {"frequency_cm-1": 164, "symmetry": "Ag", "kinetic_energy_and_motion": "O 43%, Fe 31%, Ca 26%"}, {"frequency_cm-1": 168, "symmetry": "B3g", "kinetic_energy_and_motion": "Ca 91%"}, {"frequency_cm-1": 174, "symmetry": "B2g", "kinetic_energy_and_motion": "Ca 81%"}, {"frequency_cm-1": 175, "symmetry": "B3g", "kinetic_energy_and_motion": "O 59%, Ca 39%"}, {"frequency_cm-1": 189, "symmetry": "B2g", "kinetic_energy_and_motion": "O 71%, Fe 27%"}, {"frequency_cm-1": 204, "symmetry": "B1g", "kinetic_energy_and_motion": "O 55%, Ca 36%"}, {"frequency_cm-1": 207, "symmetry": "B3g", "kinetic_energy_and_motion": "Ca 51%, O 31%, Fe 18%"}, {"frequency_cm-1": 208, "symmetry": "Ag", "kinetic_energy_and_motion": "O 50%, Ca 44%"}, {"frequency_cm-1": 214, "symmetry": "B3g", "kinetic_energy_and_motion": "Fe 43%, O 31%, Ca 26%"}, {"frequency_cm-1": 220, "symmetry": "B2g", "kinetic_energy_and_motion": "Ca 69%, Fe 23%"}, {"frequency_cm-1": 223, "symmetry": "B1g", "kinetic_energy_and_motion": "O 53%, Ca 45%"}, {"frequency_cm-1": 238, "symmetry": "B1g", "kinetic_energy_and_motion": "O 51%, Ca 48%"}, {"frequency_cm-1": 245, "symmetry": "B3g", "kinetic_energy_and_motion": "Ca 65%, O 35%"}, {"frequency_cm-1": 252, "symmetry": "Ag", "kinetic_energy_and_motion": "O 53%, Ca 24%, Fe 24%"}, {"frequency_cm-1": 255, "symmetry": "B2g", "kinetic_energy_and_motion": "Ca 63%, O 19%, Fe 18%"}, {"frequency_cm-1": 271, "symmetry": "Ag", "kinetic_energy_and_motion": "O 52%, Ca 44%"}, {"frequency_cm-1": 274, "symmetry": "B1g", "kinetic_energy_and_motion": "O 60%, Ca 38%"}, {"frequency_cm-1": 291, "symmetry": "Ag", "kinetic_energy_and_motion": "Ca 53%, O 29%, Fe 18%"}, {"frequency_cm-1": 296, "symmetry": "B2g", "kinetic_energy_and_motion": "Ca 42%, O 34%, Fe 24%"}, {"frequency_cm-1": 308, "symmetry": "B3g", "kinetic_energy_and_motion": "O 77%"}, {"frequency_cm-1": 320, "symmetry": "B2g", "kinetic_energy_and_motion": "O 90%"}, {"frequency_cm-1": 324, "symmetry": "Ag", "kinetic_energy_and_motion": "O 62%, Ca 37%"}, {"frequency_cm-1": 330, "symmetry": "B1g", "kinetic_energy_and_motion": "O 52%, Ca 29%, Fe 19%"}, {"frequency_cm-1": 355, "symmetry": "B3g", "kinetic_energy_and_motion": "O 89%"}, {"frequency_cm-1": 364, "symmetry": "B1g", "kinetic_energy_and_motion": "O 86%"}, {"frequency_cm-1": 379, "symmetry": "B2g", "kinetic_energy_and_motion": "O 86%"}, {"frequency_cm-1": 381, "symmetry": "Ag", "kinetic_energy_and_motion": "O 66%, Fe 27%"}, {"frequency_cm-1": 394, "symmetry": "B3g", "kinetic_energy_and_motion": "O 92%"}, {"frequency_cm-1": 400, "symmetry": "Ag", "kinetic_energy_and_motion": "O 93%"}, {"frequency_cm-1": 428, "symmetry": "B2g", "kinetic_energy_and_motion": "O 75%, Fe 25%; stretches Fe–O"}, {"frequency_cm-1": 430, "symmetry": "B1g", "kinetic_energy_and_motion": "O 90%"}, {"frequency_cm-1": 449, "symmetry": "Ag", "kinetic_energy_and_motion": "O 100%; stretches Fe–O"}, {"frequency_cm-1": 450, "symmetry": "B1g", "kinetic_energy_and_motion": "O 99%; stretches Fe–O"}, {"frequency_cm-1": 484, "symmetry": "B3g", "kinetic_energy_and_motion": "O 100%"}, {"frequency_cm-1": 488, "symmetry": "B2g", "kinetic_energy_and_motion": "O 98%"}, {"frequency_cm-1": 561, "symmetry": "B2g", "kinetic_energy_and_motion": "O 86%; stretches Fe–O"}, {"frequency_cm-1": 561, "symmetry": "Ag", "kinetic_energy_and_motion": "O 88%; stretches Fe–O"}, {"frequency_cm-1": 590, "symmetry": "B3g", "kinetic_energy_and_motion": "O 83%, Fe 17%; stretches Fe–O"}, {"frequency_cm-1": 666, "symmetry": "B2g", "kinetic_energy_and_motion": "O 99%; stretches Fe–O"}, {"frequency_cm-1": 692, "symmetry": "Ag", "kinetic_energy_and_motion": "O 93%; stretches Fe–O"}, {"frequency_cm-1": 705, "symmetry": "B2g", "kinetic_energy_and_motion": "O 99%; stretches Fe–O"}, {"frequency_cm-1": 708, "symmetry": "B3g", "kinetic_energy_and_motion": "O 95%; stretches Fe–O"}, {"frequency_cm-1": 734, "symmetry": "B1g", "kinetic_energy_and_motion": "O 78%, Fe 21%; stretches Fe–O"}], "optical_modes_by_where_symmetry_allows_them": {"Raman": "13Ag + 11B1g + 13B2g + 11B3g", "infrared": "15B1u + 13B2u + 15B3u", "neither Raman nor infrared": "14Au"}}, "structure": {"cell": {"a": 5.449, "b": 14.69, "c": 5.594}, "sites": [["Ca", "8d", 0.0282, 0.1083, 0.4785], ["Fe", "4a", 0, 0, 0], ["Fe", "4c", 0.054, 0.25, 0.9361], ["O", "4c", 0.4002, 0.25, 0.8723], ["O", "8d", 0.0299, 0.6406, 0.9229], ["O", "8d", 0.2285, 0.5179, 0.2714]], "relaxed_in": "r²SCAN+U (U = 2.5 eV on Fe)", "starting_structure": "a measured one from the Crystallography Open Database"}, "ground_state": {"method": "r²SCAN+U", "program": "dft", "energy_above_hull_meV_per_atom": 0, "magnetic_order": "antiferromagnetic"}, "notes_on_the_results": {"notes": ["With the k-points that this response needs, the cell is over our size limit.", "A separate calculation of its harmonic spectrum, by frozen waves, found no imaginary mode at its own wavevectors."]}, "run_times": {"this_property": ["r²SCAN+U finite-difference Γ-point phonons with their ground state (36 atoms, 32 k-points, spin-polarised): 48 min on 16 vCPUs (AMD EPYC).", "PBEsol single point (36 atoms, 24 k-points, spin-polarised): 58 s on 4 vCPUs (Intel Xeon).", "PBEsol DFPT Raman tensors and χ⁽²⁾ with their ground state, out of memory (36 atoms, 40 k-points, 864-point k-mesh for the field's response in a reduced basis, spin-polarised): 20 min on 32 vCPUs (Intel Xeon).", "Together these used 23 vCPU-hours."]}}